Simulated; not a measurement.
{"formula": "Sr2MgIrO6", "space_group": "Fm-3m", "property": "dielectric response", "method": {"name": "PBEsol+U (U = 2.5 eV on Ir) perturbation theory, at 0 K", "program": "dft", "known_error": "In our tests of PBEsol on magnetic insulators, nearly all with a U, the electronic permittivity was typically 17% above the measured one (17 crystals, whose mean errors ran from 5 to 40%), and the static one typically 15% off, mostly too high, and at worst by about 43% (19, many measured at room temperature), but no tested crystal had a moment on a 4d or 5d metal."}, "notes": ["The values leave out spin–orbit coupling.", "The remaining notes are on the crystal's structure and ground state.", "The magnetic orders were compared without spin–orbit coupling, which is strong on Ir, and can change which is lowest.", "r²SCAN can choose the wrong magnetic order, or give one to a crystal that really has none."], "caution": "The crystal's structure or ground state is in some doubt; see the notes after the results.", "structure": {"cell": {"a": 7.889}, "sites": [["Sr", "8c", 0.25, 0.25, 0.25], ["Mg", "4a", 0, 0, 0], ["Ir", "4b", 0.5, 0.5, 0.5], ["O", "24e", 0.257, 0, 0]], "relaxed_in": "r²SCAN", "starting_structure": "a calculated one from the Materials Project"}, "values": {"static_permittivity": null, "electronic_permittivity": null, "ionic_permittivity": null, "refractive_index": null, "principal_refractive_indices": null, "birefringence": null, "reflectance_below_the_gap": null, "electronic_polarisability_Å3_per_formula_unit": null, "static_permittivity_tensor": null, "electronic_permittivity_tensor": null, "born_charges_e": null, "infrared_active_frequencies_cm-1": null, "permittivity_that_each_adds": null, "other_optical_frequencies_cm-1": null, "highest_polar_longitudinal_frequency_cm-1": null}, "ground_state": {"method": "r²SCAN", "program": "dft", "energy_above_hull_meV_per_atom": 0, "magnetic_order": "antiferromagnetic"}, "notes_on_the_results": {"notes": ["No permittivity is given. Perturbation theory here doesn't take r²SCAN with spin, so the crystal was relaxed again in PBEsol+U, with a U of 2.5 eV on Ir. These results are for that crystal, and the structure that is given is the one from which it began. The new cell is 1.3% smaller. In PBEsol+U the crystal has no gap, so it screens a steady field completely.", "The remaining notes are on the crystal's structure and ground state.", "Without a U, the gap in r²SCAN of a compound with moments on an open d shell can be several times too narrow."]}, "run_times": {"this_property": ["PBEsol+U single point, 12 runs (20 atoms, 36 k-points, spin-polarised): from 5 s to 15 s (both of those: light settings) on 4 vCPUs (AMD EPYC), summing to 1.9 min.", "PBEsol+U single point (20 atoms, 392 k-points, spin-polarised): 14 s on 16 vCPUs (AMD EPYC).", "PBEsol+U search for the lowest filling of the orbitals, 2 runs (20 atoms, 18 k-points, spin-polarised, light settings): 4 to 11 s each on 4 vCPUs (AMD EPYC).", "PBEsol+U relaxation (20 atoms, 150 k-points, spin-polarised, 5 steps): 55 s on 16 vCPUs (AMD EPYC).", "PBEsol+U single point with band energies, 3 runs (20 atoms, 392 k-points, spin-polarised): from 17 s (bands at 100 k-points) to 30 s (bands at 298 k-points) on 16 vCPUs (AMD EPYC), summing to 64 s.", "Together these used 44 vCPU-minutes."]}}